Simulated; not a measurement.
{"formula": "HfS2", "space_group": "P-3m1", "property": "barrier to an ion's migration", "of": {"ion": "S", "charge": -2, "mechanism": "vacancy", "path": "the easiest"}, "method": {"name": "HSE06 in a supercell, on paths from nudged elastic bands in the learned potential PET-MAD", "program": "The DFT code, with UPET 0.3.1 and ASE 3.30 for the paths", "known_error": "In our tests on 21 barriers of charged defects in insulators, nearly all of them vacancies, HSE06 missed the measured one by 0.16 eV on average and was too low in 17, where r²SCAN missed by 0.13 eV."}, "notes": ["The barrier is the least energy, above the lowest form of one isolated vacancy, at which the hops that were found join into an endless path. The energy to make the vacancy, its binding to other defects, and zero-point motion are left out.", "The potential's own figures come from structures that the learned potential PET-MAD relaxed and DFT didn't. The potential was trained on r²SCAN, and has no notion of charge.", "HSE06 samples the supercell's whole zone with one special k-point.", "The limiting hop is that of DFT's path, and needn't be the one that sets the potential's own barrier.", "The search follows a limited number of forms and hops, and can miss a lower path.", "Fixed settings of the search for hops, unless a run says otherwise: BFGS relaxes the defect's forms to 0.015 eV/Å or for 150 steps, whichever comes first. Each hop is first relaxed halfway along, in up to 5 of the roomiest ways past the atoms in between. Only hops that may bear on a barrier, and a few more, get a band, by one of those ways. Another way gets one only if its middle lies below that band's top, so a lower way can be missed. A band starts with 5 to 9 images between its ends, and has springs of 1 eV/Å² and the improved tangent. FIRE moves it to 0.3 eV/Å or for 25 steps, and then, with its top image climbing and looser limits for the others, to 0.04 eV/Å or for 80 steps. A band that passes a resting place is split there. A top image that hasn't settled is then moved on its own, by BFGS. A hop is given up if its ends relax to other places, if over 0.12 eV/Å is left on its top image, or if an atom jumps over 2.2 Å between images. In a larger cell BFGS relaxes each form and saddle to 0.01 eV/Å or for 110 steps, with a saddle kept from moving along its unstable mode, or along its band if none is found. It counts as lost there if its fastest atom's distance to one of its 4 nearest neighbours changes by over 0.3 Å. Any band still running 120 minutes into the search is stopped, and so is any relaxation at 180 minutes.", "Fixed settings of the denser bands in PET-MAD: up to 12 hops that still have no saddle, and may decide the easiest path or the barrier that was asked for, get such bands from two starts, and keep the lower. Those have 7 to 35 images between their ends, whatever number the run has set, and springs of 5 eV/Å². FIRE moves them whole for up to 250 steps, and only then do their top images climb, by BFGS. They are given up 220 minutes into the search, and in this potential the search's other two limits on time are 180 minutes longer than usual.", "Fixed settings of DFT's correction of a hop: it takes up to 10 quasi-Newton steps, which start from the potential's force constants and move no atom over 0.2 Å. They end once the next is predicted to change the energy by under 0.02 eV, or 0.06 after the last that is allowed, and that change is added. A saddle whose first forces reach 0.15 eV/Å (rms) is also tested by a step off it, if any step is left. HSE06 takes its own such steps after the semilocal functional's, from that one's geometry and force constants wherever it has settled the cell.", "The values leave out spin–orbit coupling.", "The remaining notes are on the crystal's structure and ground state.", "A crystal with this formula and space group has been made, but this one began from another, predicted structure, and needn't have the same arrangement of atoms.", "The gap in r²SCAN+rVV10 is typically 20 to 30% too narrow, by our tests."], "caution": "Some of these results are doubtful; see the notes after them.", "values": {"barrier_eV": 1.7, "path_crosses_the_crystal": "in the ab plane", "hops_calculated_in_DFT": [{"between": "two S sites", "length_Å": 3.63, "direction": "along a", "saddle_above_the_lowest_form_eV": 1.7}, {"between": "two S sites", "length_Å": 3.56, "saddle_above_the_lowest_form_eV": 1.83}], "neighbours_of_the_moving_ion": {"at_the_limiting_saddle": "3 Hf at 2.44 to 2.79 Å and 4 S at 3.03 to 3.32 Å", "nearest_other_atom_there": "Hf at 4.25 Å", "nearest_Hf_there_had_they_not_moved": "1.93 to 2.95 Å", "nearest_Hf_when_it_is_on_its_lattice_site": "3 at 2.54 Å"}, "by_the_learned_potential_alone": {"barrier_without_size_correction_eV": 1.57, "energies_along_the_limiting_hop_without_size_correction_eV": [0.0, 0.33, 1.19, 1.7, 1.76, 1.68, 1.17, 0.28, 0.0], "limiting_hop_bows_by_Å": 0.4}}, "structure": {"cell": {"a": 3.63, "c": 5.88}, "sites": [["Hf", "1a", 0, 0, 0], ["S", "2d", "1/3", "2/3", 0.2446]], "relaxed_in": "r²SCAN+rVV10", "starting_structure": "a guess, made by putting other elements into another crystal's structure, and relaxing or resizing it with learned potentials"}, "ground_state": {"method": "r²SCAN+rVV10", "program": "dft", "energy_above_hull_meV_per_atom": 0, "magnetic_order": "none"}, "notes_on_the_results": {"notes": ["The supercell has 54 atoms and repeats every 10.9 Å, with the crystal's lattice held. The vacancy is made by removing S²⁻, against a uniform background charge, so no polaron goes with it. The lattice is r²SCAN+rVV10's, and HSE06's own could give another barrier. Nothing is added to HSE06 for the dispersion forces that the ground state's method has. The potential has no notion of charge, so its own energies may be those of another charge.", "The barrier isn't corrected for the strain between the defect and its periodic copies, which is often worth 0.1 eV. The potential's correction, from a cell of 324 atoms (18.9 Å), wasn't applied, since its energies shift there against each other by up to 0.25 eV, which for an anion's vacancy may come from a change of its charge in the potential, and not from strain. With the larger cell's energies, the potential's own barrier would go from 1.57 to 1.45 eV. No elastic band was run there, and its forms and saddles were only relaxed again, so one of them may have turned into another. By a sum over point charges, the charge's interaction with its copies makes the barrier too high by about 0.9 eV divided by the static permittivity, which wasn't calculated.", "For comparison, r²SCAN+rVV10 by the DFT code puts the limiting saddle 1.74 eV above the same form of the vacancy, in the same supercell, where HSE06 has 1.70.", "On the vacancy and the saddle as r²SCAN+rVV10 had relaxed them, HSE06 found forces of 0.05 and 0.06 eV/Å (rms), for which the change from relaxing, under 0.02 eV, was only estimated.", "Of 5 candidate hops, the potential has a finished band for 3. With no correction for the cell's size, it has the limiting hop's top at 1.76 eV. The lowest hop that this calculation left to the potential is one of 5.16 Å, with its top at 2.92 eV. Those with no finished band include one of 3.66 Å, whose roughly relaxed middle lies at 2.90 eV.", "HSE06's barrier was sought only for the easiest path. In the semilocal functional, the easiest path takes 1.74 eV, and joining hops into one network in all three directions takes 2.28 eV with a size correction, by a calculation that rests partly on structures which only the potential relaxed.", "To the potential this lattice is squeezed, with a mean pressure of 1.3 GPa, which can shift its own values.", "In the supercell the potential has 1.57 eV for the saddle that limits its own easiest path, and on the same structures, with no atom moved, a second potential, PET-OMat, has 1.57 eV.", "The remaining notes are on the crystal's structure and ground state.", "The crystal's relaxation began in space group P-3m1 with 9 atoms in the primitive cell, and ended within 0.03 Å of a smaller cell in that group.", "Only estimates put some other structures of this formula higher, so one may still be lower. They rest on stored DFT results in the DFT code's r²SCAN, shifted by a fit to the scale of the DFT code's r²SCAN+rVV10. Only the shift depends on structures that a learned potential relaxed."]}, "run_times": {"this_property": ["HSE06 single point, 4 runs: from 2 s (3 atoms, 100 k-points) to 2.1 min (53 atoms, 1 k-point, charged cell) on 16 vCPUs, summing to 3.1 min.", "r²SCAN+rVV10 single point, 8 runs: from 4 s (3 atoms, 100 k-points) to 39 s (53 atoms, 1 k-point, charged cell) on 4 vCPUs (Intel Xeon), summing to 3.9 min.", "The learned potential PET-MAD, relaxations and nudged elastic bands for a vacancy's hops, then single points of the smaller cell in PET-OMat (53 atoms, at least 3 paths, minima and saddles relaxed again with 323 atoms): 3.9 min on 16 vCPUs (Intel Xeon).", "The learned potential PET-MAD, finite-difference Hessian to precondition DFT's steps, 3 runs (53 atoms): 27 to 33 s each on 4 vCPUs (AMD EPYC), summing to 91 s.", "Together these used 2.2 vCPU-hours."]}}